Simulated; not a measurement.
{"formula": "TmCo3B2", "space_group": "P6/mmm", "property": "plasma frequency and Fermi velocity", "method": {"name": "r²SCAN", "program": "Our DFT code and BoltzTraP2 26.3.1", "known_error": "In our tests on 28 metals, its plasma frequencies missed the measured ones by 13% in the median and were mostly too high, most of all in the magnets Fe and FeSn, at 1.7 and 2.6 times the measured."}, "notes": ["BoltzTraP2 interpolated the bands from 1308 irreducible k-points. The sums over the Fermi surface are at 300 K, without spin–orbit coupling. The plasma frequency is Drude's, unscreened. All electrons are taken to have one mean free path λ, which isn't calculated. Correlations that make electrons heavier are left out.", "These are the figures of the magnetic order that is given, and can change much with that order.", "The remaining notes are on the crystal's structure and ground state.", "Tm is calculated as trivalent, with its 4f electrons held in the core, so their moment and levels are left out. Its PAW file is pslibrary's, regenerated with an added f projector that was set by agreement with VASP.", "r²SCAN puts the magnetic metals Cr, Fe and Co too low in energy beside many of their compounds, so one that has been made can seem unstable, most of all where that element is among its competing phases.", "r²SCAN can give a metal moments that are too large, or that the real one lacks, and can choose the wrong order."], "structure": {"cell": {"a": 4.984, "c": 2.927}, "sites": [["Tm", "1a", 0, 0, 0], ["Co", "3g", 0.5, 0, 0.5], ["B", "2c", "1/3", "2/3", 0]], "relaxed_in": "r²SCAN", "starting_structure": "a measured one from the Crystallography Open Database"}, "values": {"plasma_frequency_eV": 3.49, "rms_fermi_velocity_1e5_m_per_s": 3.79, "resistivity_times_mean_free_path_1e-16_ohm_m2": 16.9, "lowest_plasma_frequency_eV": 2.7, "highest_plasma_frequency_eV": 4.7, "resistivity_times_mean_free_path_along_best_axis_1e-16_ohm_m2": 10.0, "resistivity_times_mean_free_path_along_worst_axis_1e-16_ohm_m2": 25.7, "spin_polarisation_of_current_percent": 22}, "ground_state": {"method": "r²SCAN", "program": "our DFT code", "energy_above_hull_meV_per_atom": 8, "magnetic_order_without_4f_moments": "ferrimagnetic", "kind_of_order_is_decided_in_this_method": false}, "notes_on_the_results": {"notes": ["The plasma frequency is 2.70 eV in the ab plane and 4.70 along c, with a root mean square of 3.49.", "The resistivity times λ is 25.7 × 10⁻¹⁶ Ω m² in the ab plane and 10.0 along c, with a harmonic mean of 16.9.", "The mean plasma frequency is 2.72 eV for the majority spin and 2.19 eV for the minority spin, which add in squares. In these sums the two spins have 0.16 and 0.18 states per eV and atom, with root-mean-square velocities of 4.29 and 3.28 × 10⁵ m/s. With one relaxation time, the current's spin polarisation is 22%, in favour of the majority spin."]}, "run_times": {"this_property": ["Our DFT code, r²SCAN single point with band energies, 6 runs (6 atoms, 1,700 k-points, spin-polarised): from 12 s (bands at 320 k-points) to 19 s (bands at 654 k-points) on 16 vCPUs (AMD EPYC), summing to 95 s.", "BoltzTraP2, band interpolation and Boltzmann transport, 3 runs (6 atoms, 8 bands): from 8 s (198 irreducible k-points) to 13 s (1,308 irreducible k-points) on 4 vCPUs (AMD EPYC), summing to 29 s.", "Together these used 27 vCPU-minutes."]}}